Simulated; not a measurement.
{"formula": "Ba3BiO6", "space_group": "R-3", "property": "electric field gradients and quadrupole couplings", "method": {"name": "r²SCAN", "program": "dft", "known_error": "In our tests on 74 crystals, none a known magnet or with a U, 83 quadrupole couplings lay typically 10% from the measured ones, but small ones can be far off, and in four salts with nearly degenerate d orbitals Fe's Mössbauer splittings were mostly 1.6 to 3 times too large."}, "notes": ["The gradients are for atoms at rest. Vzz is the tensor's principal value of largest size. A coupling is the size of eQVzz/h, for the isotope's tabulated quadrupole moment Q (Stone, IAEA, INDC(NDS)-0833, 2021, and for Bi arXiv:2503.19488). A site's number counts its element's sites in the structure's order. The gradients are calculated with harder PAW data than usual, which can change the gradients at elements other than Bi by about a tenth.", "Spin–orbit coupling is left out, which can move the gradients at and beside Bi. In our tests it moved some heavy elements' by next to nothing, and Bi's in Bi₂Se₃ by over half.", "The gradients are those of the magnetic state, whose order, uneven filling of the orbitals or slight distortion can give a site a gradient or an asymmetry that the structure's symmetry forbids. Where it makes a site's atoms differ, the largest is given. An NQR line leaves out the hyperfine field of that order, which would split it.", "The remaining notes are on the crystal's structure and ground state.", "r²SCAN can give a metal moments that are too large, or that the real one lacks, and can choose the wrong order."], "caution": "Some of these results are doubtful; see the notes after them.", "values": {"sites": {"Ba1": {"Vzz_1e21_V_per_m2": 9.65, "asymmetry": 0.0, "isotope": "137Ba", "quadrupole_coupling_size_MHz": 55.0, "highest_NQR_line_MHz": 27.5}, "Ba2": {"Vzz_1e21_V_per_m2": 8.33, "asymmetry": 0.0, "isotope": "137Ba", "quadrupole_coupling_size_MHz": 47.5, "highest_NQR_line_MHz": 23.8}, "Bi": {"Vzz_1e21_V_per_m2": -2.56, "asymmetry": 0.0, "Vzz_axis": "along c", "isotope": "209Bi", "quadrupole_coupling_size_MHz": 26.2, "highest_NQR_line_MHz": 4.36}, "O": {"Vzz_1e21_V_per_m2": 6.31, "asymmetry": 0.44, "isotope": "17O", "quadrupole_coupling_size_MHz": 3.9, "highest_NQR_line_MHz": 1.13}}}, "structure": {"cell": {"a": 6.506, "c": 15.133}, "sites": [["Ba", "3a", 0, 0, 0], ["Ba", "6c", 0, 0, 0.2622], ["Bi", "3b", 0, 0, 0.5], ["O", "18f", 0.0469, 0.2829, 0.5813]], "relaxed_in": "r²SCAN", "starting_structure": "a calculated one from the Alexandria database"}, "ground_state": {"method": "r²SCAN", "program": "dft", "energy_above_hull_meV_per_atom": 82, "magnetic_order": "ferromagnetic", "kind_of_order_is_decided_in_this_method": false}, "notes_on_the_results": {"notes": ["By Löwdin's projections, Bi's p orbital along the axis of Vzz holds 0.57 electrons, and the two across it 0.57 each on average. These counts move charge from anions to cations, so they compare only between sites with like neighbours, and to about 0.03 electron. In our tests an imbalance of under 0.2 electron followed the gradient poorly.", "At Ba1, Ba2 and O, a coarser mesh of k-points may change the gradient by up to a quarter, or by 0.04 × 10²¹ V/m² where it is small.", "The remaining notes are on the crystal's structure and ground state.", "Another structure of this formula, one from Alexandria in space group P2_1/c, lies 12 meV per atom below the crystal.", "The crystal's carriers and moments are those of holes in its anions' p bands. A functional without exact exchange spreads such holes too far, and so can a hybrid on the same symmetric structure. A real crystal would probably trap them, on single anions or in bonds between two, and not be a magnetic metal."]}, "run_times": {"this_property": ["r²SCAN single point with electric field gradients, 2 runs (10 atoms, spin-polarised, 800 eV cutoff): 93 s (10×10×10 k-mesh) and 3.5 min (13×13×13 k-mesh) on 16 vCPUs (AMD EPYC).", "r²SCAN single point (10 atoms, 8×8×8 k-mesh, spin-polarised): 30 s on 16 vCPUs (AMD EPYC).", "Together these used 89 vCPU-minutes."]}}